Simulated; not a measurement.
{"formula": "WCoB", "space_group": "Pnma", "property": "surface energy and work function", "of": {"face": "(0 0 1)", "termination": "Co, with B at 0.44 Å beneath it as cut"}, "method": {"name": "r²SCAN on a slab", "program": "dft", "known_error": "In our r²SCAN tests, work functions were 0.2 eV too low on average and up to 0.7 (37 faces of 16 crystals), and five elements' mean surface energies within 21% of measurement; compounds' are untested."}, "notes": ["The slab has no spin, so any moment that Co would take up at the face is left out.", "The surface stress is rough: in our test on one face of a metal, it went from 0.8 to 1.9 N/m with the mesh and the thickness.", "The slab is bare and stoichiometric. A learned potential (PET-OMat) chose its cut and starting positions, from which r²SCAN relaxed it. A reconstruction may have been missed, and no other thickness was tried.", "The values leave out spin–orbit coupling."], "structure": {"cell": {"a": 5.696, "b": 3.232, "c": 6.572}, "sites": [["W", "4c", 0.027, 0.25, 0.1748], ["Co", "4c", 0.1425, 0.25, 0.5583], ["B", "4c", 0.2707, 0.25, 0.8748]], "relaxed_in": "r²SCAN", "starting_structure": "a measured one from the Crystallography Open Database", "slab": {"atoms": 24, "thickness_A": 13.1, "surface_cell": {"a": 3.23, "b": 5.7, "gamma": 90.0}}}, "values": {"surface_energy_J_per_m2": 3.81, "work_function_eV": 4.68, "tensile_surface_stress_averaged_over_directions_N_per_m": 3.7, "outer_atoms_move_out_from_slab_middle_A": {"Co": -0.14}}, "ground_state": {"method": "r²SCAN", "program": "dft", "energy_above_hull_meV_per_atom": 0, "magnetic_order": "none"}, "notes_on_the_results": {"notes": ["The cut breaks 21.7 Co–B (2.08 Å), 21.7 W–Co (2.60 to 2.67 Å), 10.9 Co–Co (2.42 Å), 10.9 W–B (2.41 Å) and 10.9 W–W (2.83 Å) bonds per nm², for the two new faces together."]}, "run_times": {"this_property": ["The learned potential PET-OMat, first guess at the structure, which DFT may not use (12 atoms): 9 s on 4 vCPUs (Intel Xeon).", "The learned potential PET-OMat, screening and relaxations of candidate slabs, 3 runs (at most 112 atoms): from 41 s (1 face) to 3.5 min (13 faces) on 16 vCPUs (AMD EPYC), summing to 5.0 min.", "r²SCAN relaxation in a fixed cell (60 atoms, 30 k-points, cell with vacuum, 6 steps): 70 s on 16 vCPUs (AMD EPYC).", "r²SCAN relaxation in a fixed cell (24 atoms, 84 k-points, cell with vacuum, 5 steps): 1.8 min on 4 vCPUs (Intel Xeon Platinum 8375C).", "r²SCAN single point, 3 runs: from 23 s (12 atoms, 1,953 k-points) to 3.8 min (60 atoms, 63 k-points, cell with vacuum) on 16 vCPUs, summing to 4.6 min.", "r²SCAN single point (12 atoms, 1,700 k-points): 51 s on 4 vCPUs (Intel Xeon 6975P-C).", "r²SCAN relaxation in a fixed cell (24 atoms, 72 k-points, cell with vacuum, 6 steps): 52 s on 16 vCPUs (Intel Xeon).", "r²SCAN single point, 2 runs: 20 s (12 atoms, 1,836 k-points) and 34 s (24 atoms, 153 k-points, cell with vacuum) on 16 vCPUs.", "Together these used 3.5 vCPU-hours.", "These runs were for 3 cuts of its faces together."]}}